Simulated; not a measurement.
{"formula": "LaAu2ZnSi", "space_group": "I-4m2", "property": "plasma frequency and Fermi velocity", "method": {"name": "r²SCAN", "program": "The DFT code and BoltzTraP2 26.3.1", "known_error": "In our tests on 28 metals, its plasma frequencies missed the measured ones by 13% in the median and were mostly too high, most of all in the magnets Fe and FeSn, at 1.7 and 2.6 times the measured."}, "notes": ["BoltzTraP2 interpolated the bands from 180 irreducible k-points. The sums over the Fermi surface are at 300 K, without spin–orbit coupling. The plasma frequency is Drude's, unscreened. All electrons are taken to have one mean free path λ, which isn't calculated. Correlations that make electrons heavier are left out."], "values": {"plasma_frequency_eV": 4.77, "rms_fermi_velocity_1e5_m_per_s": 6.77, "resistivity_times_mean_free_path_1e-16_ohm_m2": 15.4, "lowest_plasma_frequency_eV": 3.93, "highest_plasma_frequency_eV": 5.14, "resistivity_times_mean_free_path_along_best_axis_1e-16_ohm_m2": 13.1, "resistivity_times_mean_free_path_along_worst_axis_1e-16_ohm_m2": 24.2}, "structure": {"cell": {"a": 4.403, "c": 10.494}, "sites": [["La", "2a", 0, 0, 0], ["Au", "4e", 0, 0, 0.3688], ["Zn", "2c", 0, 0.5, 0.25], ["Si", "2d", 0, 0.5, 0.75]], "relaxed_in": "r²SCAN", "starting_structure": "a calculated one from the Open Quantum Materials Database"}, "ground_state": {"method": "r²SCAN", "program": "dft", "energy_above_hull_meV_per_atom": 52, "magnetic_order": "none"}, "notes_on_the_results": {"notes": ["The plasma frequency is 5.14 eV in the ab plane and 3.93 along c, with a root mean square of 4.77. On their own k-mesh, these sums have 0.39 states per eV and atom at the Fermi level.", "The resistivity times λ is 13.1 × 10⁻¹⁶ Ω m² in the ab plane and 24.2 along c, with a harmonic mean of 15.4."]}, "run_times": {"this_property": ["r²SCAN single point with band energies, 3 runs (5 atoms, 512 k-points): from 23 s (bands at 89 k-points) to 32 s (bands at 320 k-points) on 4 vCPUs (Intel Xeon), summing to 85 s.", "BoltzTraP2, band interpolation and Boltzmann transport, 2 runs (5 atoms, 3 bands): 6 s (89 irreducible k-points) and 6 s (180 irreducible k-points) on 4 vCPUs (AMD EPYC).", "Together these used 6.5 vCPU-minutes."]}}